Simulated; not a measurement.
{"step": "Ga–H → bare Ga + H in a nearby bond, in a cell of charge −1", "site": "a dangling bond on Ga, backed by two As and one O", "place": "0.5 Å into the In₀.₅Ga₀.₅As from interface 2, the lower cation-terminated (001) face of In₀.₅Ga₀.₅As under Al₂O₃", "stack": "Al₂O₃ on cation-terminated In₀.₅Ga₀.₅As(001)", "series": ["H that leaves one passivated site, to end in a nearby bond (at H122, a dangling bond on Ga, backed by two As and one O) in a stack of Al₂O₃ on cation-terminated In₀.₅Ga₀.₅As(001), by the charge"], "model": "The clean cell has 262 atoms and is 11.8 × 11.7 Å in the plane. It repeats 19 Å of In₀.₅Ga₀.₅As and 13 Å of amorphous Al₂O₃, with no vacuum. The cell is a periodic stack of 19 Å of In₀.₅Ga₀.₅As(001), at its own r²SCAN lattice in the plane, and 13 Å of amorphous Al₂O₃, of about 3.2 g/cm³. The alloy is ordered, with In and Ga in alternate planes that are normal to the interface. The channel's two faces have 19 In–O, 14 Ga–O and 2 Ga–H bonds. The film has just enough oxygen to close every shell. The learned potentials NEP89 and PET-MAD melted the film and cooled it over about 140 ps, with restraints that kept the faces' chosen bonds, the layers and a small dipole, and kept it from crystallising. It was chosen from several such quenches for a clean gap and a weak field in the channel, in r²SCAN. r²SCAN made and undid 12 defects in it, to let it settle, and relaxed its atoms and its period. A real interface has many local structures, and this is only one model. The disorder of so small a cell leaves a built-in field of about 0.5 V/nm in the film, in HSE06, which shifts its levels with depth.", "method": "Plane-wave PAW DFT in our DFT code, with waves that fade out about a cutoff of 510 eV and end at 561, the one k-point (¼, ¼, ¼) and 0.01 eV of Gaussian smearing. A model of springs sketched routes for this step, with its possible partners and the sides from which they meet. A learned potential followed those, and proposed 4 routes. The meta-GGA r²SCAN took a single point at each one's top, and relaxed the ends of the lowest 3, with all atoms free in a fixed lattice. It ran a climbing-image nudged elastic band of five inner images on 1 of them. The screened hybrid HSE06 then relaxed that route's ends and band again. The values in the double range-separated hybrid HISS are single points on HSE06's structures. A charge's periodic images are removed by this study's own solution of Komsa and Pasquarello's model for layered dielectrics. A band edge is the bulk's in the same functional, lined up by the potential in its layer. Every functional's start, top and end were solved with a search for lower electronic states. This is one step at one site of one model, and another mechanism can be lower. The energies have no vibrations, tunnelling or temperature.", "known_errors": "Against 10 measured activation energies of H₂'s reaction with dangling bonds and of the H's loss, with zero-point terms, HSE06 was 0.35 eV off on average (16% of their size). That missed our marks, but beat predicting no change between like cases. The others' mean misses were: HISS 0.36 eV (17%), r²SCAN 0.39 eV (18%). At the Si and Ge of a channel, its barriers counted from H₂ in the gas were on average 0.33 eV too low (21%), and its energies to free an H atom 0.48 eV too high (18%). Some of the measured barriers count from H₂ dissolved in the oxide, which could move that first error by 0.1 eV (6%) either way. Those are all in Si, SiGe, SiC or SiO₂, and no other material's, passivant's or step's energy was checked. This stack's HSE06 barrier for holes from In₀.₅Ga₀.₅As into amorphous Al₂O₃, as a mean over its interfaces, is 0.50 eV (19%) under one laboratory's measurement. This stack's HSE06 barrier for electrons from the valence edge of In₀.₅Ga₀.₅As into amorphous Al₂O₃, as a mean over its interfaces, is 0.08 eV (2%) under the median of 2 laboratories' measurements. In 162 cases drawn at random, a wider search from another seed found a top over 0.1 eV lower in r²SCAN for 11, by up to 1.05 eV (65% of its barrier). In 124 cases, VASP's r²SCAN barrier on the same structures differed by 0.01 eV on average (0.9%).", "notes": ["In HSE06 and r²SCAN H263 ends on As10 alone, and not midway in a bond."], "conventions": "The reaction energy is the end's less the start's. Each is this route's own local minimum, with the reactants or the products side by side, and their lowest form can lie well under it. Atoms keep their numbers in the clean stack, but for added ones and the site's own H, which follow those, and z runs across the layers. Each near atom is given in one periodic image, so a bond may cross the cell's edge. An IAO charge is an atom's charge in our DFT code's intrinsic atomic orbitals. This thin cell's gap is wider than the bulk's, so it can hold a carrier on atoms that it would leave in a thick layer.", "bonds_in_HSE06": {"broken": ["Ga2–As9", "Ga2–As10", "Ga2–H263"], "formed": ["As10–H263", "O118–Al225"]}, "barrier_eV": {"HSE06": 1.35, "HISS": 1.53, "r²SCAN": 1.27}, "reverse_barrier_eV": {"HSE06": 0.47, "HISS": 0.49, "r²SCAN": 0.42}, "reaction_energy_eV": {"HSE06": 0.88, "HISS": 1.04, "r²SCAN": 0.85}, "eV over the neutral passivated site alone and an electron at the conduction edge of In₀.₅Ga₀.₅As": {"start": {"HSE06": 0.83, "HISS": 0.76, "r²SCAN": 0.87}, "top": {"HSE06": 2.17, "HISS": 2.29, "r²SCAN": 2.14}, "end": {"HSE06": 1.71, "HISS": 1.8, "r²SCAN": 1.72}}, "agreement_of_the_functionals": {"spread_of_the_barrier": "0.26 eV, or 19% of HSE06's barrier", "all_give_the_reaction_energy_one_sign": true}, "paths": {"HSE06": {"distance_along_it_angstrom": [0.0, 0.86, 1.89, 2.8, 3.63, 4.44, 5.28], "uncorrected_energy_eV": [0.0, 0.23, 0.81, 1.37, 1.11, 0.97, 0.89], "lengths_angstrom": {"Ga2–As9": [2.49, 2.48, 2.49, 2.69, 3.0, 3.52, 4.07], "Ga2–As10": [2.54, 2.74, 3.41, 3.46, 3.59, 3.55, 3.62], "Ga2–H263": [1.57, 1.55, 1.52, 1.73, 2.14, 2.47, 2.85], "As10–H263": [3.17, 2.97, 2.49, 1.79, 1.53, 1.52, 1.53], "In21–H263": [4.31, 4.54, 4.17, 3.59, 3.17, 3.04, 3.06], "O118–Al225": [3.25, 3.13, 3.01, 2.95, 2.85, 2.65, 2.13]}}, "r²SCAN": {"distance_along_it_angstrom": [0.0, 0.87, 1.78, 2.76, 3.64, 4.41, 5.25], "uncorrected_energy_eV": [0.0, 0.23, 0.75, 1.3, 1.08, 0.97, 0.86], "lengths_angstrom": {"Ga2–As9": [2.49, 2.48, 2.47, 2.66, 2.99, 3.52, 4.08], "Ga2–As10": [2.53, 2.74, 3.38, 3.45, 3.6, 3.59, 3.66], "Ga2–H263": [1.57, 1.55, 1.52, 1.71, 2.13, 2.46, 2.86], "As10–H263": [3.17, 2.97, 2.54, 1.81, 1.54, 1.52, 1.52], "In21–H263": [4.31, 4.54, 4.24, 3.6, 3.18, 3.06, 3.06], "O118–Al225": [3.24, 3.12, 3.02, 2.96, 2.85, 2.65, 2.14]}}}, "hydrogen's_vibrations_in_r²SCAN": {"moving_atoms_with_all_others_held": ["H263"], "harmonic_modes_per_cm": {"start": [536, 696, 1836], "top": ["194i", 686, 1099], "end": [530, 589, 2047]}, "zero_point_energy_to_add_eV": {"barrier": {"H": -0.08, "D": -0.056}, "reverse_barrier": {"H": -0.086, "D": -0.061}, "reaction_energy": {"H": 0.006, "D": 0.004}}}, "rates": {"about": "Estimates as (kT/h) exp(−barrier/kT), with any zero-point term above, and with no entropy or tunnelling. They are for atoms that already lie as at that end, so the supply of a reactant isn't in them. A barrier under 0.15 eV has none, nor has a path with no top between its ends, or an end that is held or that lies over a dip. The isotope ratio is from the harmonic partition functions of the modes above. An error of 0.1 eV is a factor of 18 at 125 °C, and of 6 at 400 °C.", "forward at 125 °C": {"log10_per_second": {"HSE06": -3.2, "HISS": -5.4, "r²SCAN": -2.1}, "spread_in_decades": 3.3, "rate_over_that_with_D_for_every_moving_H": 2.2}, "forward at 400 °C": {"log10_per_second": {"HSE06": 3.6, "HISS": 2.3, "r²SCAN": 4.2}, "spread_in_decades": 1.9, "rate_over_that_with_D_for_every_moving_H": 1.7}, "reverse at 125 °C": {"log10_per_second": {"HSE06": 8.1, "HISS": 7.8, "r²SCAN": 8.7}, "spread_in_decades": 0.9, "rate_over_that_with_D_for_every_moving_H": 2.3}, "reverse at 400 °C": {"log10_per_second": {"HSE06": 10.3, "HISS": 10.1, "r²SCAN": 10.6}, "spread_in_decades": 0.5, "rate_over_that_with_D_for_every_moving_H": 1.8}}, "electrons_in_HSE06": {"gap of In₀.₅Ga₀.₅As, eV": 0.52, "start": {"iao_charges": {"H263": -0.15, "Ga2": 0.45, "As10": -0.22, "In21": 0.26}, "hirshfeld_spins": {"In7": 0.3, "As10": 0.11, "As15": 0.09, "O117": 0.08}, "localised orbitals over the valence edge of In₀.₅Ga₀.₅As": [{"eV": 1.03, "spin": "up", "filling": 1.0, "largest_shares": {"In7": 0.27, "As10": 0.11, "As15": 0.09, "O117": 0.08}}]}, "top": {"iao_charges": {"H263": -0.01, "Ga2": 0.47, "As10": -0.24, "In21": 0.24}, "hirshfeld_spins": {"In7": 0.28, "As10": 0.1, "As15": 0.08, "O117": 0.08}, "localised orbitals over the valence edge of In₀.₅Ga₀.₅As": [{"eV": 0.72, "spin": "down", "filling": 1.0, "largest_shares": {"As10": 0.21, "Ga2": 0.19, "H263": 0.12, "As9": 0.08}}, {"eV": 1.2, "spin": "up", "filling": 1.0, "largest_shares": {"In7": 0.25, "As10": 0.09, "As15": 0.08, "O117": 0.08}}]}, "end": {"iao_charges": {"H263": 0.02, "Ga2": 0.46, "As10": -0.11, "In21": 0.24}, "hirshfeld_spins": {"In7": 0.3, "As15": 0.09, "O117": 0.08, "As10": 0.08}, "localised orbitals over the valence edge of In₀.₅Ga₀.₅As": [{"eV": -0.39, "spin": "down", "filling": 1.0, "largest_shares": {"Ga2": 0.14, "As9": 0.12, "As10": 0.06, "As16": 0.05}}, {"eV": 1.05, "spin": "up", "filling": 1.0, "largest_shares": {"In7": 0.27, "As15": 0.1, "As10": 0.08, "O117": 0.08}}]}}, "ends_in_HSE06": {"start": [{"atom": "H263", "bonds_angstrom": {"Ga2": 1.575}}, {"atom": "Ga2", "bonds_angstrom": {"H263": 1.575, "O118": 1.867, "As9": 2.493, "As10": 2.538}, "bond_angles_degrees": [96.3, 98.1, 110.6, 111.4, 120.0, 120.9]}, {"atom": "As10", "bonds_angstrom": {"Ga20": 2.445, "Ga2": 2.538, "In21": 2.63, "In7": 2.855}, "bond_angles_degrees": [86.4, 103.2, 107.3, 108.3, 112.4, 133.6]}, {"atom": "In21", "bonds_angstrom": {"As10": 2.63, "As29": 2.665, "As26": 2.671, "As13": 2.682}, "bond_angles_degrees": [101.3, 101.4, 110.5, 110.6, 115.4, 116.4]}], "end": [{"atom": "H263", "bonds_angstrom": {"As10": 1.526}}, {"atom": "Ga2", "bonds_angstrom": {"O118": 1.937}}, {"atom": "As10", "bonds_angstrom": {"H263": 1.526, "Ga20": 2.486, "In21": 2.609, "In7": 2.836}, "bond_angles_degrees": [91.7, 95.6, 97.1, 107.8, 112.5, 141.6]}, {"atom": "In21", "bonds_angstrom": {"As10": 2.609, "As29": 2.611, "As26": 2.654, "As13": 2.668}, "bond_angles_degrees": [106.4, 108.2, 108.6, 110.2, 111.3, 112.0]}]}, "near_atoms_in_HSE06_angstrom": {"start": {"H263": [-0.03, -1.37, -1.12], "Ga2": [-1.07, -0.69, -0.14], "As10": [0.55, 0.81, 1.11], "O118": [-2.68, -0.02, -0.81], "As9": [-2.09, -2.39, 1.37], "In7": [2.86, 1.45, -0.44], "Ga20": [-0.74, 2.03, 2.8], "In21": [2.14, -0.71, 2.55], "O121": [-2.4, -2.55, -1.98], "O127": [2.05, 2.41, -2.13], "O249": [-1.0, -0.87, -3.68], "O153": [2.2, -0.09, -3.45], "As11": [-2.24, 3.44, 1.4], "Al258": [-1.04, -2.72, -3.13], "O262": [0.79, -2.59, -3.42], "Al142": [0.75, -1.02, -4.15], "Al206": [1.51, 1.64, -3.74], "Al197": [-3.49, -1.15, -1.86], "O254": [0.05, 2.89, -3.49], "In17": [-3.7, -0.83, 2.68], "As13": [3.89, -2.22, 1.19], "In5": [2.43, -4.02, -0.01], "O183": [-2.2, 1.78, -3.89], "As26": [0.72, -2.22, 4.24], "O205": [0.43, 0.69, -4.96], "Al148": [-1.49, 0.43, -4.84], "O236": [-0.4, -4.53, -2.76], "Al225": [-3.86, 1.53, -3.41], "As29": [3.75, 0.59, 4.23]}, "top, those over 0.1 Å from the start": {"H263": [0.0, 0.0, 0.0], "Ga2": [-1.36, -0.72, -0.79], "As10": [0.92, 0.9, 1.25], "O118": [-3.04, 0.14, -0.99], "As9": [-2.0, -2.34, 1.26], "In7": [2.97, 1.56, -0.46], "In21": [2.27, -0.76, 2.67], "O121": [-2.33, -2.27, -1.95], "As11": [-2.21, 3.34, 1.36], "Al197": [-3.73, -1.13, -1.97], "As29": [3.84, 0.56, 4.32]}, "end, those over 0.1 Å from the start": {"H263": [0.0, -0.19, 0.84], "Ga2": [-1.1, 0.6, -1.66], "As10": [0.92, 0.93, 1.33], "O118": [-3.03, 0.47, -1.54], "As9": [-1.83, -2.23, 1.17], "In7": [2.98, 1.53, -0.52], "In21": [2.33, -0.75, 2.75], "O121": [-2.42, -2.38, -1.99], "Al197": [-3.66, -1.11, -2.04], "In17": [-3.56, -0.92, 2.59], "Al225": [-3.87, 1.43, -3.25], "As29": [3.89, 0.61, 4.34]}}, "run_times": ["r²SCAN relaxation in our DFT code (262 atoms): 176 s on 16 vCPUs (AMD EPYC).", "r²SCAN single point with a search for lower states in our DFT code, 4 runs (262 atoms): 114 to 468 s each on 32 vCPUs (AMD EPYC, AMD EPYC 9755).", "sketches of the reaction's routes from a model of springs: 3 s on 2 vCPUs (AMD EPYC).", "searches for saddles and their ends with a learned potential, and not DFT (262 atoms): 64 s on one shared H100.", "r²SCAN single point in our DFT code, 4 runs (262 atoms): 169 to 363 s each on 16 vCPUs (AMD EPYC, Intel Xeon, Intel Xeon 6975P-C).", "r²SCAN relaxation of a reaction's end in our DFT code, 6 runs (262 atoms): 479 to 1,080 s each on 16 vCPUs (AMD EPYC, Intel Xeon, Intel Xeon 6975P-C).", "r²SCAN elastic band in our DFT code (262 atoms): 3,099 s on 32 vCPUs (Intel Xeon).", "HSE06 relaxation in our DFT code (262 atoms): 330 s on 32 vCPUs (AMD EPYC).", "HSE06 single point with a search for lower states in our DFT code (262 atoms): 55 s on one H200.", "HSE06 relaxation of a reaction's end in our DFT code, 2 runs (262 atoms): 564 to 755 s each on 32 vCPUs (AMD EPYC, AMD EPYC 9755).", "HSE06 elastic band in our DFT code (262 atoms): 355 s on one H100.", "HSE06 single point with a search for lower states in our DFT code, 3 runs (262 atoms): 78 to 109 s each on one H100.", "HISS single point with a search for lower states in our DFT code, 4 runs (262 atoms): 74 to 127 s each on one H100.", "r²SCAN displacements of hydrogen in our DFT code, 3 runs (262 atoms): 625 to 1,048 s each on 16 vCPUs (AMD EPYC, Intel Xeon, Intel Xeon 6975P-C)."]}